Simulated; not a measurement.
{"material": "AlN with Ca on 8.33% of the cation sites and Ti on 8.33% of the cation sites, as a (0001) film at +1% biaxial strain", "wanted": "its permittivity, stiffness and piezoelectric constants", "series": ["AlN with 4 X on cation sites and 4 Ti on cation sites, in a cell of 48 formula units, as a film at +1% strain: the element X changes", "AlN with 4 Ca on cation sites and 4 Ti on cation sites, in a cell of 48 formula units, as a film: the strain changes", "AlN with 4 Ca on cation sites and 4 X on cation sites, in a cell of 48 formula units, as a film at +1% strain: the element X changes", "AlN with n Ca on cation sites and n Ti on cation sites, in a cell of 48 formula units, as a film at +1% strain: the number n changes"], "method": "Plane-wave PAW DFT in our DFT code, at 0 K, in a neutral periodic cell of 48 formula units, Al40Ca4Ti4N48, with a smooth cutoff centred at 570 eV (510 in HSE06). Structures were searched with the learned potential PET-MAD, and relaxed on the forces of r²SCAN+rVV10. The cations are in one fixed quasi-random arrangement. The film is a bulk cell with no surfaces, whose plane is held at this strain from the same composition's stress-free wurtzite phase (positive is tensile). Its height is free. Values in r²SCAN, PBEsol and LDA are each relaxed again in that functional, on its own lattice. Gaps are between the last filled and the first empty level on four k-points that include Γ, after a search for lower electronic states, and HSE06's are on the r²SCAN+rVV10 structures. Optical permittivities and Born charges are by perturbation theory, on k-points that our DFT code refines. The ions' harmonic response, the stiffness and the Berry phases are by finite differences on the k-point (¼, ¼, ¼).", "definitions": "Permittivities are relative and at fixed strain, stiffnesses are at fixed field, and piezoelectric constants are the proper ones. All are those of one domain, with no part from moving walls, hopping defects or a change of phase. Axis 3 is c, from a cation to the anion that it bonds along c, and the tensors are averaged about it. d33f = e33/C33 and e31f = e31 − e33·C13/C33 are a clamped film's, kt² = e33²/(e33² + ε₀·ε33·C33), and the sound speed is the longitudinal one at open circuit. Stiffnesses are the slopes of the stress in the strained state, and C13 is that of σ3. The effective polar frequency is that at which one vibration with all the Born charges' strength would give the ions' part of the permittivity. The shifts are means along axis 3, for a field or a strain along it, and linearity is tested only there. Coordinations are Hoppe's effective ones.", "known_errors": ["Mean errors of r²SCAN+rVV10 against measurements at room temperature, with marks that were set beforehand: undoped wurtzites' stiffness, 5% on 15 values (mark 10%); undoped wurtzites' piezoelectric constants, 17% on 6 values (mark 20%); undoped wurtzites' static permittivity, 8% on 5 values (mark 15%); AlScN's stiffness, 5% on 14 values (mark 10%) and 8% on 6 changes with doping (mark 50%); AlScN's piezoelectric constants e, 10% on 11 values (mark 20%) and 22% on 2 changes with doping (mark 50%); AlScN's piezoelectric constants d, 13% on 7 values (mark 30%); d33 in wurtzite alloys other than AlScN, 57% on 4 values (mark 30%), which misses; their gain in d33, 37% on 6 changes with doping (mark 50%); AlN alloys' coupling, 36% on 7 values (mark 30%) and 65% on 2 changes with doping (mark 50%), which misses; AlN alloys' sound speed, 6% on 5 values (mark 7%) and 20% on 3 changes with doping (mark 50%); AlN alloys' static permittivity, 19% on 8 values (mark 20%); wurtzites' optical permittivity, 12% on 11 values (mark 10%) and 37% on 5 changes with doping (mark 50%), which misses.", "For AlN and its alloys alone, the sizes were off by these amounts: static permittivity −35 to +15% (9 values); constants e −13 to +24% (14 values); constants d −22 to +28% (9 values); coupling −4 to +94% (7 values); stiffness −16 to +14% (19 values); optical permittivity −6 to −3% (3 values).", "Most alloys' measured values are films' or resonators', and laboratories differ by up to about half, so that error may not all be the method's. Strained films, GaN's piezoelectric constants and hosts other than AlN, GaN and ZnO weren't checked against measurements.", "Against denser k-meshes, in three alloys, the semilocal permittivities, stiffnesses and e33 moved by 0.2% at most, and the shears' e by under 2%.", "In 8 polar cells VASP, along our DFT code's patterns of shifts, differed on average by 12.6% in the ions' part of ε33, 1.2% in e33 and 0.3% in C33.", "In 12 nitride alloys, the standard deviation between two or three quasi-random arrangements was 0 to 8% in e33, 1 to 12% in d33f and 0 to 5% in ε33."], "phases": {"wurtzite": {"static_permittivity_33": {"r²SCAN+rVV10": 11.58, "r²SCAN": 11.62, "PBEsol": 12.5, "LDA": 12.2}, "static_permittivity_11": {"r²SCAN+rVV10": 9.18, "r²SCAN": 9.22, "PBEsol": 9.78, "LDA": 9.56}, "optical_permittivity_33": {"r²SCAN+rVV10": 5.01, "r²SCAN": 4.99, "PBEsol": 5.5, "LDA": 5.42}, "optical_permittivity_11": {"r²SCAN+rVV10": 4.74, "r²SCAN": 4.72, "PBEsol": 5.17, "LDA": 5.1}, "e33_C_per_m2": {"r²SCAN+rVV10": 1.91, "r²SCAN": 1.86, "PBEsol": 2.04, "LDA": 2.13}, "e31_C_per_m2": {"r²SCAN+rVV10": -0.5, "r²SCAN": -0.47, "PBEsol": -0.54, "LDA": -0.58}, "e15_C_per_m2": {"r²SCAN+rVV10": -0.25, "r²SCAN": -0.23, "PBEsol": -0.27, "LDA": -0.29}, "d33f_pm_per_V": {"r²SCAN+rVV10": 7.01, "r²SCAN": 6.79, "PBEsol": 8.28, "LDA": 8.32}, "e31f_C_per_m2": {"r²SCAN+rVV10": -1.31, "r²SCAN": -1.24, "PBEsol": -1.49, "LDA": -1.59}, "thickness_coupling_kt2_percent": {"r²SCAN+rVV10": 11.6, "r²SCAN": 10.9, "PBEsol": 13.3, "LDA": 14.1}, "C33_GPa": {"r²SCAN+rVV10": 273, "r²SCAN": 274, "PBEsol": 247, "LDA": 256}, "C11_GPa": {"r²SCAN+rVV10": 325, "r²SCAN": 324, "PBEsol": 304, "LDA": 319}, "C12_GPa": {"r²SCAN+rVV10": 130, "r²SCAN": 126, "PBEsol": 127, "LDA": 135}, "C13_GPa": {"r²SCAN+rVV10": 115, "r²SCAN": 113, "PBEsol": 114, "LDA": 122}, "C44_GPa": {"r²SCAN+rVV10": 107, "r²SCAN": 108, "PBEsol": 99, "LDA": 103}, "sound_speed_along_c_km_per_s": {"r²SCAN+rVV10": 9.71, "r²SCAN": 9.71, "PBEsol": 9.35, "LDA": 9.45}, "gap_eV": {"r²SCAN+rVV10": 1.98, "r²SCAN": 1.98, "PBEsol": 1.72, "LDA": 1.7, "HSE06": 2.96}, "lattice_constants_A": {"r²SCAN+rVV10": [3.212, 4.979], "r²SCAN": [3.216, 4.988], "PBEsol": [3.219, 4.976], "LDA": [3.194, 4.932]}, "what_explains_them_in_r²SCAN+rVV10": {"c_over_a": 1.55, "mean_u": 0.389, "least_and_most_buckling_of_a_column_A": [0.29, 0.64], "volume_per_cation_site_A3": 22.24, "density_g_per_cm3": 3.272, "by_element": {"Al": {"coordination": 3.9, "bond_A": 1.904, "bader_charge_e": 2.49, "born_charge_11_33_e": [2.59, 2.75], "shift_against_N_pm_per_MV_per_cm": 0.26, "shift_against_N_pm_per_percent_of_strain": 1.01}, "Ca": {"coordination": 4.0, "bond_A": 2.252, "bader_charge_e": 1.43, "born_charge_11_33_e": [2.15, 2.38], "shift_against_N_pm_per_MV_per_cm": 0.29, "shift_against_N_pm_per_percent_of_strain": 2.35}, "Ti": {"coordination": 4.0, "bond_A": 1.945, "bader_charge_e": 2.05, "born_charge_11_33_e": [3.45, 3.92], "shift_against_N_pm_per_MV_per_cm": 0.38, "shift_against_N_pm_per_percent_of_strain": 1.67}, "N": {"coordination": 3.7, "bond_A": 1.913, "bader_charge_e": -2.37, "born_charge_11_33_e": [-2.63, -2.81]}}, "mean_stress_in_the_plane_GPa": 3.7, "effective_polar_frequency_11_33_per_cm": [610, 536], "ions'_part_of_the_permittivity_33": {"linear": 6.57, "between fields of ±1 MV/cm": 6.57}, "with_the_ions_clamped": {"e33_C_per_m2": -0.44, "C33_GPa": 405}, "ions'_part_of_e33_C_per_m2": {"linear": 2.36, "between strains of ±0.5%": 2.36}}}}, "changes": {"from": "AlN with Ca on 8.33% of the cation sites and Ti on 8.33% of the cation sites, as a (0001) film at 0% biaxial strain", "the wurtzite phase's static permittivity along c": {"r²SCAN+rVV10": 0.27, "r²SCAN": 0.25, "PBEsol": 0.32, "LDA": 0.32, "methods_agree_on_the_sign": "yes"}, "the wurtzite phase's e33, in C/m²": {"r²SCAN+rVV10": 0.24, "r²SCAN": 0.24, "PBEsol": 0.26, "LDA": 0.26, "methods_agree_on_the_sign": "yes"}, "the wurtzite phase's d33 with its plane clamped, in pm/V": {"r²SCAN+rVV10": 1.39, "r²SCAN": 1.34, "PBEsol": 1.71, "LDA": 1.73, "methods_agree_on_the_sign": "yes"}, "the wurtzite phase's thickness coupling kt², in %": {"r²SCAN+rVV10": 3.0, "r²SCAN": 2.8, "PBEsol": 3.5, "LDA": 3.6, "methods_agree_on_the_sign": "yes"}, "the wurtzite phase's C33, in GPa": {"r²SCAN+rVV10": -25, "r²SCAN": -24, "PBEsol": -25, "LDA": -27, "methods_agree_on_the_sign": "yes"}}, "r²SCAN+rVV10_structure_of_the_wurtzite_phase": {"cell_A": [[9.635, 0.0, 0.0], [0.0, 11.126, 0.0], [0.0, 0.0, 9.958]], "fractional_positions": {"Al": "0.0008 0.9986 0.0001; 0.1651 0.2475 0.9967; 0.0014 0.1641 0.2499; 0.1592 0.4080 0.2520; 0.9973 0.9989 0.5020; 0.1631 0.2519 0.5016; 0.9973 0.1665 0.7494; 0.1604 0.4099 0.7479; 0.0045 0.5010 0.9956; 0.1610 0.7525 0.0059; 0.9991 0.6669 0.2560; 0.1601 0.9211 0.2504; 0.9968 0.5013 0.5061; 0.1545 0.7548 0.5016; 0.9980 0.6686 0.7501; 0.1597 0.9184 0.7563; 0.3306 0.9957 0.9971; 0.5008 0.2554 0.0048; 0.3314 0.1717 0.2451; 0.5026 0.4088 0.2507; 0.4998 0.2470 0.4967; 0.3330 0.1578 0.7550; 0.3291 0.4948 0.0172; 0.4995 0.7476 0.0043; 0.5067 0.9246 0.2557; 0.5093 0.7537 0.5001; 0.4985 0.9138 0.7522; 0.8326 0.2553 0.9934; 0.6669 0.1627 0.2558; 0.6714 0.9977 0.5057; 0.8348 0.2466 0.5010; 0.6659 0.1680 0.7444; 0.8376 0.4194 0.7516; 0.6664 0.5011 0.9992; 0.8410 0.7492 0.9967; 0.8344 0.9226 0.2569; 0.6748 0.5016 0.5024; 0.8377 0.7530 0.5043; 0.6765 0.6717 0.7494; 0.8416 0.9146 0.7496", "Ca": "0.3314 0.0062 0.4946; 0.5021 0.4087 0.7452; 0.3318 0.6679 0.7562; 0.6681 0.0042 0.9835", "Ti": "0.3290 0.6693 0.2350; 0.3271 0.4951 0.4818; 0.8372 0.4143 0.2454; 0.6722 0.6700 0.2475", "N": "0.9968 0.0030 0.1914; 0.1610 0.2493 0.1869; 0.9994 0.1659 0.4415; 0.1480 0.4145 0.4386; 0.9995 0.0053 0.6926; 0.1643 0.2456 0.6950; 0.9967 0.1672 0.9422; 0.1689 0.4156 0.9433; 0.0035 0.5021 0.1906; 0.1576 0.7525 0.1981; 0.9952 0.6617 0.4438; 0.1398 0.9072 0.4327; 0.0014 0.4996 0.6965; 0.1424 0.7625 0.6878; 0.0041 0.6630 0.9445; 0.1636 0.9152 0.9517; 0.3330 0.0008 0.1993; 0.5048 0.2466 0.1957; 0.3287 0.2011 0.4275; 0.5135 0.4174 0.4452; 0.3277 0.9937 0.7200; 0.4949 0.2186 0.6787; 0.3348 0.1683 0.9494; 0.4956 0.4238 0.9758; 0.3287 0.4914 0.2154; 0.5047 0.7546 0.1988; 0.3322 0.6738 0.4383; 0.5241 0.9078 0.4393; 0.3063 0.4863 0.6605; 0.5258 0.7568 0.6844; 0.3290 0.6614 0.9951; 0.4768 0.8984 0.9402; 0.6714 0.0019 0.2096; 0.8338 0.2486 0.1916; 0.6705 0.1664 0.4457; 0.8358 0.4146 0.4379; 0.6727 0.9991 0.7038; 0.8351 0.2546 0.6907; 0.6646 0.2013 0.9292; 0.8369 0.4225 0.9478; 0.6675 0.4995 0.1962; 0.8390 0.7529 0.1940; 0.6740 0.6648 0.4371; 0.8350 0.9159 0.4483; 0.6933 0.5133 0.6869; 0.8376 0.7510 0.6929; 0.6688 0.6669 0.9495; 0.8604 0.9025 0.9351"}}, "run_times": ["one phase's search with PET-MAD, and its r²SCAN+rVV10 relaxations in our DFT code, 2 runs (96 atoms): 167 to 256 s each on 8 vCPUs (AMD EPYC).", "one phase's r²SCAN+rVV10 relaxations in our DFT code as a clamped film, with starts and steps from PET-MAD (96 atoms): 93 s on 8 vCPUs (AMD EPYC).", "r²SCAN+rVV10 relaxations and responses to fields and strains, for 1 phase, in our DFT code (96 atoms): 2,052 s on 16 vCPUs (Intel Xeon).", "the phases relaxed again in r²SCAN, in our DFT code, with steps from PET-MAD (96 atoms): 80 s on 8 vCPUs (AMD EPYC).", "r²SCAN relaxations and responses to fields and strains, for 1 phase, in our DFT code (96 atoms): 502 s on 16 vCPUs (AMD EPYC).", "the phases relaxed again in PBEsol, in our DFT code, with steps from PET-MAD (96 atoms): 65 s on 8 vCPUs (AMD EPYC).", "PBEsol relaxations and responses to fields and strains, for 1 phase, in our DFT code (96 atoms): 265 s on 16 vCPUs (AMD EPYC).", "the phases relaxed again in LDA, in our DFT code, with steps from PET-MAD (96 atoms): 76 s on 8 vCPUs (AMD EPYC).", "LDA relaxations and responses to fields and strains, for 1 phase, in our DFT code (96 atoms): 186 s on 16 vCPUs (AMD EPYC).", "HSE06 single points in our DFT code, with a search for lower electronic states (96 atoms): 333 s on 16 vCPUs (Intel Xeon)."]}